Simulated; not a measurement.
{"formula": "La3Ru2Ga4", "space_group": "C2/m", "property": "optical response and colour of a metal", "method": {"name": "r²SCAN", "program": "dft", "known_error": "In our tests on 21 metals, its reflectance near 633 nm missed the measured one by 4 percentage points in the median, but by 19 to 28 in copper, TiN and AuAl₂, and in an earlier test by 38 in VN."}, "notes": ["The spectrum is that of independent particles, without local fields or spin–orbit coupling. The free electrons' damping isn't calculated, but taken as 0.1 eV. The transitions between bands are smeared by 0.1 eV, and their lifetimes, which would smooth peaks and dips, are left out.", "A reflectance is a flat surface's at normal incidence, and the colour is that of its mirror reflection in daylight. They and ε are means over polarisations. The film is free-standing and has that mean ε, and the sunlight is AM1.5G. The sphere is far smaller than the wavelength, and a value for a range is a mean over photon energy.", "r²SCAN misplaces the f levels of La, so the transitions from or to them are unreliable.", "The lowest plasmon is taken as the first energy at which ε₁ rises through zero with an ε₂ under 2, or under 5 if that zero is sharp. The strongest peak of energy loss can lie far higher. Over 8 eV ε₁ often grazes zero, so the plasmon can be many eV wide, and another zero could have counted. Its energy hasn't been tested against measurement."], "structure": {"cell": {"a": 10.51, "b": 4.633, "c": 8.387, "beta": 101.21}, "sites": [["La", "2a", 0, 0, 0], ["La", "4i", 0.3838, 0, 0.3057], ["Ru", "4i", 0.3132, 0, 0.6284], ["Ga", "4i", 0.1052, 0, 0.4137], ["Ga", "4i", 0.2853, 0, 0.9147]], "relaxed_in": "r²SCAN", "starting_structure": "a calculated one from the Alexandria database"}, "values": {"unscreened_plasma_energy_of_free_electrons_eV": 2.66, "least_unscreened_plasma_energy_over_polarisations_eV": 2.13, "polarisation_of_plasmon_and_onset": "in the direction in which the crystal conducts best", "lowest_plasmon_eV": 12.86, "interband_onset_eV": null, "reflectance_percent": {"450 nm": 51, "550 nm": 51, "633 nm": 53, "650 nm": 53}, "permittivity_at_633_nm": {"ε1": 0.46, "ε2": 19}, "interband_ε2": {"0.5 eV": 71, "0.75 eV": 48, "1 eV": 37, "1.25 eV": 28, "1.5 eV": 24, "2 eV": 19, "3 eV": 13, "5 eV": 7.2}, "colour_CIELAB": {"L*": 77, "a*": 2, "b*": 0, "C*": 2}, "sunlight_absorbed_by_an_opaque_piece_percent": 44, "daylight_through_a_10_nm_film_percent": 25, "width_of_hyperbolic_range_eV": 0.0, "absorption_of_a_small_sphere_in_water_um2_per_um3": {"400 to 700 nm": 15, "700 to 1350 nm": 5.3}, "mean_interband_ε2_from_800_to_2500_nm": 39}, "ground_state": {"method": "r²SCAN", "program": "dft", "energy_above_hull_meV_per_atom": 71, "magnetic_order": "none"}, "notes_on_the_results": {"notes": ["The free electrons' plasma energy is 2.66 eV (3.4 at 11° from c, 2.3 at 22° from a and 2.1 along b). The plasmon is given for light polarised in the direction in which the crystal conducts best. With the transitions between bands, the lowest plasmon lies at 12.86 eV, where that polarisation's ε₁ rises through zero and ε₂, with the free electrons' part, is 0.69.", "For light polarised in the direction in which the crystal conducts best, the ε₂ of the transitions between bands is already over 1 at 0.3 eV, the lowest energy that is looked at, so no onset is given. A clear window, in which it stays under 1 just above the plasmon, is looked for only where the plasmon lies under 5 eV.", "At 633 nm, by axis, ε is −2.2 + 19i at 19° from c, 1.7 + 17i at 30° from a and 1.8 + 22i along b. Depending on the polarisation, the reflectance runs from 50 to 55%, a contrast of 6 points by the unrounded values.", "The absorption of a small sphere of it in water has no strong, clear peak between 0.5 and 5 eV, but rises to 71 μm² per μm³ by 5 eV. The sphere's plasmon needs ε₁ near −3.5 and a small ε₂.", "From 0.3 eV, the lowest energy that is looked at, to 3.70 eV, ε₁ is negative for one polarisation and positive for another. But to count as hyperbolic it has to be larger in size than ε₂ in both, and no such range is 0.05 eV wide. Within that stretch it comes nearest at 1.42 eV, where ε is −9.9 + 30i at 37° from a and 6.9 + 21i at 48° from c."]}, "run_times": {"this_property": ["r²SCAN single point with independent-particle optics (9 atoms, 300 k-points, 150-point k-mesh for the optics, 163 bands, k·p interpolation between the k-points): 2.8 min on 4 vCPUs (AMD EPYC)."]}}